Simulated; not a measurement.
{"formula": "Pd6Ag5Ga", "space_group": "Immm", "property": "electric field gradients and quadrupole couplings", "method": {"name": "r²SCAN", "program": "our DFT code", "known_error": "In our tests on 74 crystals, 83 quadrupole couplings of various elements lay typically 10% from the measured ones, and within 25% four times in five, though small ones can be far off."}, "notes": ["The gradients are for atoms at rest. Vzz is the tensor's principal value of largest size. A coupling is the size of eQVzz/h, for the isotope's tabulated quadrupole moment Q (Stone, IAEA, INDC(NDS)-0833, 2021). A site's number counts its element's sites in the structure's order."], "caution": "Some of these results are doubtful; see the notes after them.", "structure": {"cell": {"a": 4.367, "b": 6.731, "c": 12.912}, "sites": [["Pd", "4g", 0, 0.2835, 0], ["Pd", "8l", 0, 0.2296, 0.3433], ["Ag", "2b", 0, 0.5, 0.5], ["Ag", "4i", 0, 0, 0.1595], ["Ag", "4j", 0.5, 0, 0.3152], ["Ga", "2c", 0.5, 0.5, 0]], "relaxed_in": "r²SCAN", "starting_structure": "a calculated one from the Alexandria database"}, "values": {"sites": {"Pd1": {"Vzz_1e21_V_per_m2": -3.36, "asymmetry": 0.1, "isotope": "105Pd", "quadrupole_coupling_size_MHz": 53.7, "highest_NQR_line_MHz": 16.1}, "Pd2": {"Vzz_1e21_V_per_m2": 3.15, "asymmetry": 0.21, "isotope": "105Pd", "quadrupole_coupling_size_MHz": 50.2, "highest_NQR_line_MHz": 14.9}, "Ag1": {"Vzz_1e21_V_per_m2": 1.5, "asymmetry": 0.88}, "Ag2": {"Vzz_1e21_V_per_m2": -0.22, "asymmetry": 0.86}, "Ag3": {"Vzz_1e21_V_per_m2": -1.77, "asymmetry": 0.51}, "Ga": {"Vzz_1e21_V_per_m2": 1.6, "asymmetry": 0.12, "Vzz_axis": "along a", "isotope": "69Ga", "quadrupole_coupling_size_MHz": 6.64, "highest_NQR_line_MHz": 3.33}}}, "ground_state": {"method": "r²SCAN", "program": "our DFT code", "energy_above_hull_meV_per_atom": 6, "magnetic_order": "none"}, "notes_on_the_results": {"notes": ["By Löwdin's projections, Ga's p orbital along the axis of Vzz holds 0.71 electrons, and the two across it 0.74 each on average. These counts move charge from anions to cations, so they compare only between sites with like neighbours, and to about 0.03 electron. In our tests an imbalance of under 0.2 electron followed the gradient poorly.", "The gradient at Pd1 and Pd2 is what is left of large parts that cancel. In our repeats of gradients over 0.3 × 10²¹ V/m² that passed our other checks, our DFT code's and VASP's sizes differed by over a quarter at 3 of 36 sites of Pd and 12 of 55 of Pt.", "At Pd1, Pd2, Ag1, Ag2 and Ag3, a coarser mesh of k-points may change the gradient by up to a quarter, or by 0.04 × 10²¹ V/m² where it is small.", "Where the asymmetry is near 1, Vzz's sign and axis say little."]}, "run_times": {"this_property": ["Our DFT code, r²SCAN single point with electric field gradients, 2 runs (12 atoms): 12 s (480 k-points) and 20 s (1,024 k-points) on 16 vCPUs (AMD EPYC).", "Our DFT code, r²SCAN single point (12 atoms, 480 k-points): 17 s on 16 vCPUs (AMD EPYC).", "Together these used 13 vCPU-minutes."]}}